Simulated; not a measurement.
{"formula": "NiPd6Al", "space_group": "Cmmm", "property": "altermagnetism and spin splitting", "method": {"name": "r²SCAN", "program": "dft", "known_error": "Its classing of a given order agreed with a second analysis for all 137 antiferromagnets in our tests, so it is as sure as the calculated order and structure."}, "notes": ["The remaining notes are on the crystal's structure and ground state.", "r²SCAN can give a metal moments that are too large, or that the real one lacks, and can choose the wrong order."], "structure": {"cell": {"a": 7.391, "b": 7.785, "c": 3.999}, "sites": [["Ni", "2a", 0, 0, 0], ["Pd", "4e", 0.25, 0.25, 0], ["Pd", "4h", 0.2946, 0, 0.5], ["Pd", "4j", 0, 0.208, 0.5], ["Al", "2b", 0.5, 0, 0]], "relaxed_in": "r²SCAN", "starting_structure": "a calculated one from the Alexandria database"}, "values": {"is_altermagnet": false, "largest_spin_moment_within_a_sphere_μB": 1.2}, "ground_state": {"method": "r²SCAN", "program": "dft", "energy_above_hull_meV_per_atom": 54, "magnetic_order": "antiferromagnetic"}, "notes_on_the_results": {"notes": ["In the calculated order, spins are parallel out to 4.00 Å, and opposed in half of the Ni–Ni pairs at 5.37 Å and in half at 6.69 Å. The real crystal's pattern can be another.", "It isn't an altermagnet, since a translation takes one spin's atoms to the other's, which makes the two spins' bands the same at every k-point. None of the orders that were searched is one."]}}